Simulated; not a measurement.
{"material": "amorphous SiO₂/largely crystalline HfO₂ with an oxide layer of Ac, at 3.6×10¹⁴ cations/cm²", "family": "thinner and thicker dipole layers between amorphous silica and largely crystalline hafnia", "design": {"dopant": "Ac", "codopant": null, "share": 50, "cations": 4}, "added_cations_1e14_per_cm2": {"Ac": 3.63}, "method": "Learned potentials made this structure. NEP89 quenched the two films, and PET-MAD relaxed them, and then, with every mass set to 25 u, melted the middle of the stack at 5000 K, held it at 3200 K for 4.5 ps, cooled it to 1400 K in 9 ps and then to 100 K, and relaxed it. r²SCAN at 500 eV (PAW, Γ point, dipole correction) then relaxed it for up to 12 steps, towards 0.12 eV/Å. Atoms tagged 0 stayed where the potentials put them, and those tagged 2 moved as one body. The undoped stacks' and crystalline oxides' values were calculated beforehand in the DFT code, with the same PAW files. A threshold shift is the vacuum step of a blank, which is the same stack with a layer of HfO₂, less this stack's. The blank's layer has as many cations as this one. What HSE06 adds to the blank is taken from a blank with eight. No cell was tested for whether bonds still join the silica to the hafnia.", "check_against_measurements": "At this dose the method failed its check. With La, Al and Y, mean shifts from the blank were 0.165 V off, where predicting no shift gives 0.166, though the three came out in the measured order. From the stack with no layer, which wasn't the check's zero, they were 0.05 V off. The measured values were interpolated or scaled from other doses, and the other elements and quantities are unchecked at this one. No measured shift was compared for Ac.", "limits": "There is no silicon channel, gate metal or fixed charge, and the layer was put at the interface by hand. The potentials have no explicit long-range electrostatics. PET-MAD's energies favour large dipoles more than r²SCAN's do, so it probably exaggerates differences between layers. The slab's free faces can set its gap. The melt's height is fixed by an assumed volume for each oxide, which the added thickness mostly repeats.", "note": "This is one small glass. Its step scatters from glass to glass by 0.6 to 1.2 V, depending on the layer, so only the mean of many is a prediction. A state's shares are as the DFT code divides it among the atoms, and another division would give other shares.", "zero_of_the_shifts": "The blank only adds HfO₂ to HfO₂, which should shift nothing, yet its vacuum step lies 0.21 ± 0.05 V from that of the stack with no layer, for an unknown cause. So the zero of these shifts is unsure by about that much, and those from the blank were mostly more negative than the measured ones.", "threshold_shift_of_all_cells_V": {"mean": -0.321, "standard_error": 0.074, "cells": 128, "mean_from_the_stack_with_no_layer": -0.108}, "r2SCAN": {"vacuum_step_hafnia_less_silica_eV": -0.499, "slab_gap_eV": 4.011, "highest_filled_state_shares": {"Si": 0.0, "O": 0.94, "Hf": 0.04, "Ac": 0.02}, "lowest_empty_state_shares": {"Si": 0.08, "O": 0.68, "Hf": 0.06, "Ac": 0.18}, "threshold_shift_V": -1.087, "largest_force_left_eV_per_angstrom": 0.102, "dopants": {"Ac": {"effective_coordination_number": 5.47, "oxygen_bond_angstrom": 2.536, "share_of_its_oxygens_on_Si": 0.33, "share_of_its_oxygens_on_Hf": 0.67}}, "Si_O_Si_bridges": 47, "oxygens_on_one_Si": 3, "O_O_bonds": 0}, "structure_from_the_learned_potentials": {"cell_angstrom": [10.5, 10.5, 28.0], "elements": "Si Si Si Si O Si O O O O O O O O Si O Si O O O O Si Si O Si O Si Si O Si O Si O O Si O O Si Si O Si O O O Si O Si O O O O O O O O Si O O O Si O O O O O O Si O O O Si O O O O Hf Hf Hf O O Hf O Hf O Hf O O Hf O O Hf Hf O O Hf Hf O O Hf Hf O O O O Hf O O Hf O Hf O O Hf O O O O O O O Hf O O O O Hf Hf O O O O O Hf Hf O O O O O O O O Hf Hf O O Ac Ac Ac Ac O O O O", "tags": "1011010101001010100110011001000000101001000111001101111100101101010111101222222221111221111221211111112211122121212122121112112122111222121222221111111111", "positions_angstrom": [[5.431, 10.009, 12.7], [0.029, 0.477, 6.116], [4.338, 1.224, 10.738], [1.429, 1.044, 9.772], [0.359, 4.674, 5.477], [9.394, 2.532, 10.879], [9.82, 3.483, 7.499], [8.671, 1.264, 11.664], [0.684, 6.24, 7.687], [6.876, 9.794, 11.93], [0.181, 1.954, 5.465], [3.672, 9.9, 7.769], [10.351, 7.634, 9.845], [10.15, 7.222, 5.488], [4.522, 3.924, 9.391], [7.643, 7.976, 5.566], [10.328, 6.136, 9.119], [6.54, 6.491, 7.364], [8.519, 3.264, 5.196], [4.964, 10.487, 9.892], [1.524, 8.28, 11.973], [5.299, 6.483, 8.376], [2.772, 0.63, 7.167], [4.231, 4.275, 12.748], [8.335, 10.182, 11.308], [7.267, 3.893, 7.419], [9.726, 9.904, 8.637], [3.227, 4.976, 11.721], [4.418, 3.445, 7.868], [9.18, 8.419, 5.993], [9.658, 9.838, 5.317], [4.358, 3.107, 6.297], [4.987, 6.878, 5.285], [2.139, 1.494, 8.395], [0.067, 5.073, 12.15], [1.559, 10.446, 6.325], [7.721, 8.13, 19.141], [0.732, 6.16, 6.057], [6.57, 6.749, 5.776], [5.3, 8.001, 8.975], [3.713, 6.039, 5.948], [9.44, 8.628, 7.612], [3.912, 6.239, 7.552], [4.996, 2.602, 10.219], [4.274, 9.24, 9.106], [3.52, 6.587, 11.683], [8.556, 4.02, 8.373], [9.779, 0.637, 7.561], [4.922, 1.038, 12.259], [9.96, 6.681, 12.239], [2.232, 6.563, 5.555], [0.334, 2.082, 10.312], [5.475, 5.26, 9.441], [9.513, 9.211, 11.888], [8.432, 3.112, 9.717], [10.496, 7.993, 11.436], [7.074, 5.351, 5.126], [8.817, 5.601, 8.696], [9.64, 3.621, 12.062], [9.993, 3.36, 5.888], [0.268, 5.179, 10.375], [2.708, 1.055, 10.806], [3.708, 4.437, 5.6], [0.624, 10.135, 9.511], [3.584, 1.677, 6.208], [1.733, 4.872, 12.391], [7.146, 3.866, 5.794], [3.19, 4.384, 10.2], [3.056, 8.636, 9.979], [8.474, 10.048, 9.684], [3.082, 8.126, 11.508], [5.812, 2.971, 5.564], [5.394, 0.578, 16.945], [0.7, 6.655, 22.822], [7.704, 6.655, 22.815], [4.204, 0.036, 21.344], [5.953, 2.7, 22.445], [7.703, 0.038, 21.346], [5.953, 4.171, 21.052], [9.455, 6.7, 20.859], [9.452, 2.7, 22.451], [9.355, 8.302, 17.044], [4.164, 9.373, 17.486], [7.679, 0.734, 18.941], [0.736, 9.054, 16.843], [5.954, 6.699, 20.859], [9.454, 4.171, 21.06], [4.388, 4.36, 17.585], [4.247, 8.075, 19.02], [4.224, 5.555, 19.224], [6.901, 10.064, 15.676], [7.704, 5.286, 21.341], [7.699, 3.848, 22.872], [0.676, 5.596, 19.249], [0.703, 5.288, 21.347], [7.649, 4.549, 17.3], [3.854, 2.654, 18.485], [7.74, 5.547, 19.135], [0.474, 4.276, 17.713], [2.37, 1.267, 18.754], [4.111, 4.086, 15.624], [9.461, 5.662, 17.15], [2.45, 1.451, 20.862], [2.452, 9.424, 21.061], [9.613, 1.264, 18.496], [0.666, 0.16, 19.261], [5.965, 8.566, 17.0], [0.701, 0.038, 21.347], [5.955, 1.448, 20.861], [6.089, 7.147, 18.749], [2.449, 6.702, 20.863], [9.134, 3.068, 17.5], [4.203, 5.287, 21.343], [5.963, 5.755, 17.195], [4.205, 6.653, 22.817], [7.656, 4.304, 15.257], [9.452, 9.422, 21.055], [4.204, 3.846, 22.87], [4.194, 0.186, 19.207], [5.954, 9.42, 21.055], [5.799, 1.478, 18.669], [2.784, 7.95, 16.936], [6.216, 3.209, 17.749], [0.702, 1.406, 22.822], [0.928, 3.765, 15.864], [9.388, 7.141, 18.73], [2.453, 2.7, 22.447], [7.911, 8.908, 14.564], [7.702, 9.097, 22.872], [0.7, 9.098, 22.873], [0.81, 8.039, 18.627], [2.414, 5.258, 17.4], [2.506, 6.856, 18.732], [2.452, 7.95, 22.449], [4.204, 9.095, 22.871], [0.703, 3.848, 22.875], [0.757, 7.772, 15.256], [7.703, 1.405, 22.821], [7.477, 1.422, 15.089], [4.202, 1.404, 22.816], [2.453, 4.173, 21.058], [9.452, 1.451, 20.865], [5.953, 7.949, 22.445], [9.452, 7.949, 22.445], [2.414, 0.027, 17.161], [4.236, 8.971, 12.297], [2.122, 5.624, 14.905], [9.512, 2.717, 14.811], [9.038, 6.977, 14.892], [5.596, 2.952, 14.301], [10.346, 5.014, 13.867], [5.452, 10.136, 14.293], [0.851, 2.604, 18.676], [10.099, 0.419, 16.77]]}, "structure_after_r2SCAN": {"cell_angstrom": [10.5, 10.5, 28.0], "elements": "Si Si Si Si O Si O O O O O O O O Si O Si O O O O Si Si O Si O Si Si O Si O Si O O Si O O Si Si O Si O O O Si O Si O O O O O O O O Si O O O Si O O O O O O Si O O O Si O O O O Hf Hf Hf O O Hf O Hf O Hf O O Hf O O Hf Hf O O Hf Hf O O Hf Hf O O O O Hf O O Hf O Hf O O Hf O O O O O O O Hf O O O O Hf Hf O O O O O Hf Hf O O O O O O O O Hf Hf O O Ac Ac Ac Ac O O O O", "tags": "1011010101001010100110011001000000101001000111001101111100101101010111101222222221111221111221211111112211122121212122121112112122111222121222221111111111", "positions_angstrom": [[5.406, 9.95, 12.68], [0.029, 0.477, 6.116], [4.33, 1.213, 10.74], [1.425, 1.04, 9.771], [0.359, 4.674, 5.477], [9.361, 2.501, 10.852], [9.82, 3.483, 7.499], [8.643, 1.234, 11.629], [0.684, 6.24, 7.687], [6.833, 9.76, 11.864], [0.181, 1.954, 5.465], [3.672, 9.9, 7.769], [10.343, 7.63, 9.825], [10.15, 7.222, 5.488], [4.523, 3.918, 9.39], [7.643, 7.976, 5.566], [10.33, 6.13, 9.116], [6.54, 6.491, 7.364], [8.519, 3.264, 5.196], [4.94, 10.48, 9.88], [1.486, 8.309, 11.938], [5.299, 6.483, 8.376], [2.772, 0.63, 7.167], [4.235, 4.248, 12.647], [8.298, 10.152, 11.28], [7.267, 3.893, 7.419], [9.726, 9.904, 8.637], [3.195, 4.936, 11.663], [4.418, 3.445, 7.868], [9.18, 8.419, 5.993], [9.658, 9.838, 5.317], [4.358, 3.107, 6.297], [4.987, 6.878, 5.285], [2.139, 1.494, 8.395], [0.058, 5.026, 12.118], [1.559, 10.446, 6.325], [7.661, 8.033, 19.024], [0.732, 6.16, 6.057], [6.57, 6.749, 5.776], [5.296, 8.001, 8.969], [3.713, 6.039, 5.948], [9.44, 8.628, 7.612], [3.912, 6.239, 7.552], [4.987, 2.588, 10.209], [4.258, 9.229, 9.106], [3.437, 6.56, 11.632], [8.556, 4.02, 8.373], [9.779, 0.637, 7.561], [4.908, 0.994, 12.253], [9.948, 6.638, 12.185], [2.232, 6.563, 5.555], [0.314, 2.062, 10.304], [5.48, 5.255, 9.436], [9.479, 9.186, 11.852], [8.404, 3.079, 9.684], [10.47, 7.972, 11.422], [7.074, 5.351, 5.126], [8.817, 5.601, 8.696], [9.592, 3.611, 12.003], [9.993, 3.36, 5.888], [0.267, 5.151, 10.335], [2.696, 1.05, 10.81], [3.708, 4.437, 5.6], [0.625, 10.13, 9.496], [3.584, 1.677, 6.208], [1.71, 4.772, 12.317], [7.146, 3.866, 5.794], [3.16, 4.376, 10.126], [3.02, 8.613, 9.933], [8.457, 10.038, 9.651], [3.034, 8.104, 11.465], [5.812, 2.971, 5.564], [5.348, 0.48, 16.828], [0.64, 6.576, 22.692], [7.644, 6.576, 22.685], [4.143, -0.043, 21.215], [5.892, 2.622, 22.315], [7.643, -0.041, 21.216], [5.893, 4.092, 20.923], [9.395, 6.62, 20.73], [9.392, 2.621, 22.322], [9.277, 8.261, 16.934], [4.105, 9.281, 17.355], [7.62, 0.662, 18.811], [0.678, 8.988, 16.719], [5.894, 6.62, 20.73], [9.393, 4.092, 20.931], [4.346, 4.274, 17.488], [4.176, 8.001, 18.905], [4.176, 5.48, 19.11], [6.923, 9.952, 15.635], [7.643, 5.207, 21.212], [7.639, 3.769, 22.743], [0.618, 5.515, 19.134], [0.643, 5.209, 21.218], [7.607, 4.459, 17.183], [3.805, 2.559, 18.366], [7.688, 5.455, 19.022], [0.422, 4.186, 17.601], [2.311, 1.186, 18.624], [4.07, 4.024, 15.544], [9.416, 5.592, 17.041], [2.389, 1.372, 20.733], [2.392, 9.345, 20.931], [9.559, 1.191, 18.375], [0.608, 0.07, 19.125], [5.905, 8.459, 16.905], [0.641, -0.041, 21.218], [5.894, 1.369, 20.732], [6.025, 7.062, 18.629], [2.389, 6.623, 20.734], [9.086, 2.99, 17.402], [4.143, 5.208, 21.214], [5.921, 5.67, 17.088], [4.144, 6.574, 22.688], [7.63, 4.218, 15.156], [9.392, 9.344, 20.926], [4.144, 3.767, 22.741], [4.127, 0.097, 19.078], [5.894, 9.341, 20.926], [5.729, 1.393, 18.532], [2.736, 7.851, 16.805], [6.166, 3.119, 17.614], [0.642, 1.326, 22.693], [0.917, 3.631, 15.79], [9.336, 7.056, 18.605], [2.392, 2.621, 22.318], [7.868, 8.86, 14.42], [7.641, 9.018, 22.743], [0.64, 9.019, 22.744], [0.754, 7.949, 18.491], [2.362, 5.171, 17.31], [2.448, 6.78, 18.608], [2.391, 7.871, 22.319], [4.143, 9.016, 22.742], [0.643, 3.769, 22.745], [0.696, 7.765, 15.133], [7.643, 1.326, 22.692], [7.459, 1.305, 15.022], [4.142, 1.325, 22.687], [2.393, 4.094, 20.929], [9.392, 1.372, 20.736], [5.893, 7.87, 22.315], [9.392, 7.87, 22.316], [2.358, -0.05, 17.029], [4.201, 8.938, 12.236], [2.138, 5.565, 14.837], [9.524, 2.568, 14.738], [8.972, 6.883, 14.792], [5.612, 2.852, 14.274], [10.354, 4.964, 13.814], [5.426, 10.015, 14.265], [0.798, 2.523, 18.581], [10.04, 0.377, 16.633]]}, "run_times": ["melt and quench of 2 cells with the learned potential PET-MAD, 64 runs (154 atoms): 1,925 to 4,629 s each on 4 vCPUs (AMD EPYC, Intel Xeon).", "r²SCAN relaxation, 128 runs (154 atoms): 229 to 1,231 s each on 16 vCPUs (AMD EPYC, Intel Xeon).", "HSE06 single point, 4 runs (154 atoms): 626 to 1,275 s each on 16 vCPUs (AMD EPYC)."]}